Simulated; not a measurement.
{"reaction": "Ti(C5Me5)(OMe)3 → Ti(C5Me5)(OMe)2 + OMe", "what": "Loss of OMe from trimethoxo(pentamethylcyclopentadienyl)titanium as a radical, in the gas", "ligands": {"C5Me5": "pentamethylcyclopentadienyl", "OMe": "methoxo"}, "about": "Each species is calculated as one uncharged molecule in vacuum, in its lowest form found, whatever its form in a real solid, liquid or vapour. Molecules are chosen to fill series, and some have never been made.", "series": ["Loss of X from Ti(C5Me5)X3 as a radical, in the gas", "Loss of OMe from Ti(OMe)3Z as a radical, in the gas"], "method": {"program": "The DFT code, in Gaussian basis sets, with all electrons and scalar relativity (X2C).", "structures": "Shapes, conformers and spins were searched with the learned potential OrbMol-v2. The lowest few of each spin were then relaxed in PBE0-D3(BJ), which also gave the harmonic vibrations. That used x2c-TZVPPall on C and H, and the energies' basis on other atoms.", "energies": "Single points on those structures, each with a search for lower electronic states, in x2c-TZVPPall (quadruple zeta from K on) with added diffuse functions, and with no counterpoise correction. Open shells are unrestricted, and so is a singlet where that lowers it. Each species has the spin that is lowest in ωB97M-V, which is the main method. ωB97M(2) is a double hybrid. Its second-order term can fail badly for a partly filled d shell, above all in the first row.", "thermal_terms": "An ideal gas at 1 bar, of rigid rotors with PBE0-D3(BJ)'s unscaled harmonic vibrations. The entropy of modes under about 100 cm⁻¹ is damped by Grimme's formula. Only one conformer counts, so entropies and free energies of floppy molecules are rough. All the methods share these terms, and the spin–orbit shift.", "charges_and_bond_orders": "Intrinsic charges and spin populations come from the DFT code's own form of intrinsic atomic orbitals, and bond orders are Wiberg–Mayer indices in similar orbitals.", "spin_orbit_coupling": "Only degenerate radicals' first-order lowering is counted, from their PBE0 orbitals, or for a free atom from the DFT code's built-in PBE atom."}, "check_against_measurements": "This reaction counts as unchecked, as the check had too few cases like it. On 30 measured transition metals' bond enthalpies (nearly all to F, Cl or methyl, and none of them to Zr or Hf), ωB97M-V is off by a mean of 18 kJ/mol (4.8%), and passes the marks that were set beforehand.", "check_of_the_search": "Of 139 random reactions that were searched again, with 2.5 times the effort and other random starts, 0 of 263 species and 2 of 32 saddles came out over 4 kJ/mol lower. The largest fall in a barrier was 41 kJ/mol (13%). The reaction enthalpies moved by a mean of 0.1 kJ/mol (0.04%). That leaves out 1 whose repeat hadn't ended.", "products_less_reactants": {"enthalpy_at_298_K_kJ_per_mol": {"ωB97M-V": 340.0, "PBE0-D3(BJ)": 335.4, "r²SCAN-D4": 361.6, "ωB97M(2)": 367.5}, "agreement": "The 4 values agree on its sign. They span 32 kJ/mol, or 9% of ωB97M-V's.", "its_parts_kJ_per_mol": {"ωB97M-V electronic energy": 354.5, "spin–orbit shift": -0.8, "PBE0-D3(BJ) zero-point energy": -16.3, "heating to 298 K": 2.6}, "PBE0-D3(BJ)_entropy_at_298_K_J_per_mol_K": 182, "ωB97M-V_Gibbs_energy_at_1_bar_kJ_per_mol": {"298 K": 286, "500 K": 248, "700 K": 211}, "D3(BJ)_dispersion's_part_of_PBE0's_value_kJ_per_mol": 19.1}, "the_broken_bond_in_PBE0-D3(BJ)": {"ligand": "OMe", "distances_Å": {"Ti–O": 1.844}, "bond_order": 0.87, "relaxed_force_constant_N_per_m": 297, "ligand's_intrinsic_charge_e": -0.41, "ligand's_Bader_charge_e": -0.6, "electronic_energy_to_part_the_unrelaxed_fragments_kJ_per_mol": 410, "their_relaxation_afterwards_kJ_per_mol": {"the rest": -55, "the ligand": -5}}, "ceilings_on_the_rate": {"method": "A rough ceiling, as no path was searched: the equilibrium constant, times the rate at which the two products would rejoin if every collision of hard spheres 5 Å across did so, and at most kT/h. A barrier to rejoining, a change of spin or the need to line up makes the real rate lower, perhaps by powers of ten. It's the forward rate alone, in the high-pressure limit, so a small molecule at a reactor's pressure can be far slower, and a surface far faster. The rates aren't checked against measurements, and an error of 10 kJ/mol changes one 8-fold at 300 °C. The methods share their entropies, whose error can be tenfold too, and isn't in the spread.", "200 °C": {"log10_of_the_rate_per_s": {"ωB97M-V": -18.1, "PBE0-D3(BJ)": -17.6, "r²SCAN-D4": -20.4, "ωB97M(2)": -21.1}, "spread_across_methods_in_powers_of_ten": 3.5, "in_ωB97M-V": {"set_by": "the products' parting", "ΔH_kJ_per_mol": 339, "log10_of_the_prefactor_of_exp(−ΔH/RT)_per_s": 19.3}}, "300 °C": {"log10_of_the_rate_per_s": {"ωB97M-V": -11.5, "PBE0-D3(BJ)": -11.1, "r²SCAN-D4": -13.5, "ωB97M(2)": -14.0}, "spread_across_methods_in_powers_of_ten": 2.9, "in_ωB97M-V": {"set_by": "the products' parting", "ΔH_kJ_per_mol": 338, "log10_of_the_prefactor_of_exp(−ΔH/RT)_per_s": 19.3}}, "400 °C": {"log10_of_the_rate_per_s": {"ωB97M-V": -6.9, "PBE0-D3(BJ)": -6.6, "r²SCAN-D4": -8.6, "ωB97M(2)": -9.1}, "spread_across_methods_in_powers_of_ten": 2.5, "in_ωB97M-V": {"set_by": "the products' parting", "ΔH_kJ_per_mol": 337, "log10_of_the_prefactor_of_exp(−ΔH/RT)_per_s": 19.2}}}, "species": [{"species": "Ti(C5Me5)(OMe)3", "name": "trimethoxo(pentamethylcyclopentadienyl)titanium", "formula": "C13H24O3Ti", "spin": "singlet", "starts_relaxed": {"by the learned potential": 32, "by DFT, until clearly higher": 2}, "in_PBE0-D3(BJ)": {"bonds_to_the_centre": [{"ligand": "C5Me5", "count": 1, "binds": "by 5 of its 5 possible donor atoms", "distances_Å": {"Ti–C": [2.358, 2.367, 2.377, 2.389, 2.402]}, "sum_of_those_bonds'_orders": 1.1, "ligand's_intrinsic_charge_e": -0.28}, {"ligand": "OMe", "count": 1, "distances_Å": {"Ti–O": 1.815}, "bond_order": 0.94, "relaxed_force_constant_N_per_m": 290, "ligand's_intrinsic_charge_e": -0.38}, {"ligand": "OMe", "count": 1, "distances_Å": {"Ti–O": 1.796}, "bond_order": 0.98, "relaxed_force_constant_N_per_m": 346, "ligand's_intrinsic_charge_e": -0.36}, {"ligand": "OMe", "count": 1, "distances_Å": {"Ti–O": 1.844}, "bond_order": 0.87, "relaxed_force_constant_N_per_m": 297, "ligand's_intrinsic_charge_e": -0.41}], "angles_degrees": {"C5Me5–Ti–O": [110, 118, 119], "O–Ti–O": [101, 103, 105]}, "centre's_charge_e": {"intrinsic": 1.42, "Bader": 2.17}, "dipole_moment_D": 1.41, "highest_filled_level_eV": -6.17, "orbital_gap_eV": 5.64, "zero_point_energy_kJ_per_mol": 913.7, "entropy_at_298_K_J_per_mol_K": 678, "strongest_harmonic_infrared_bands_[cm⁻¹,km/mol]": [[589, 265], [1166, 206], [1188, 282], [1223, 304], [2993, 322]], "atoms_Å": "Ti 0.000 0.000 0.000; C 2.021 2.386 1.408; C 1.768 1.617 0.161; C 0.890 2.023 -0.877; C 0.081 3.274 -0.857; C 0.945 1.048 -1.901; C 0.250 1.075 -3.219; C 1.834 0.025 -1.482; C 2.190 -1.175 -2.292; C 2.348 0.383 -0.209; C 3.350 -0.378 0.591; H 2.470 3.357 1.180; H 2.701 1.854 2.073; H 1.089 2.557 1.949; H -0.403 3.409 0.112; H -0.696 3.267 -1.620; H 0.711 4.151 -1.034; H -0.343 0.173 -3.385; H 0.977 1.146 -4.032; H -0.417 1.932 -3.302; H 1.314 -1.610 -2.777; H 2.900 -0.913 -3.083; H 2.654 -1.951 -1.684; H 4.346 0.061 0.487; H 3.416 -1.416 0.268; H 3.103 -0.379 1.654; C -2.618 0.800 -1.266; O -1.590 -0.046 -0.874; H -2.407 1.266 -2.235; H -2.780 1.600 -0.534; H -3.550 0.233 -1.364; C 0.925 -2.877 0.786; O 0.245 -1.716 0.469; H 0.214 -3.670 1.039; H 1.590 -2.729 1.644; H 1.531 -3.228 -0.058; C -1.503 0.325 2.389; O -0.498 0.841 1.563; H -2.451 0.210 1.850; H -1.668 1.004 3.231; H -1.227 -0.658 2.788"}}, {"species": "Ti(C5Me5)(OMe)2", "name": "dimethoxo(pentamethylcyclopentadienyl)titanium", "formula": "C12H21O2Ti", "spin": "doublet", "⟨S²⟩_in_ωB97M-V": 0.753, "starts_relaxed": {"by the learned potential": 32, "by DFT, until clearly higher": 1}, "in_PBE0-D3(BJ)": {"bonds_to_the_centre": [{"ligand": "C5Me5", "count": 1, "binds": "by 5 of its 5 possible donor atoms", "distances_Å": {"Ti–C": [2.329, 2.344, 2.348, 2.354, 2.357]}, "sum_of_those_bonds'_orders": 1.09, "ligand's_intrinsic_charge_e": -0.37}, {"ligand": "OMe", "count": 2, "distances_Å": {"Ti–O": 1.812}, "bond_order": 0.93, "relaxed_force_constant_N_per_m": 350, "ligand's_intrinsic_charge_e": -0.42}], "angles_degrees": {"C5Me5–Ti–O": [122, 123], "O–Ti–O": [114]}, "centre's_charge_e": {"intrinsic": 1.2, "Bader": 1.81}, "centre's_intrinsic_spin_population": 1.04, "dipole_moment_D": 1.42, "highest_filled_level_eV": -4.88, "orbital_gap_eV": 4.21, "zero_point_energy_kJ_per_mol": 801.9, "entropy_at_298_K_J_per_mol_K": 626, "strongest_harmonic_infrared_bands_[cm⁻¹,km/mol]": [[555, 133], [1216, 663], [1233, 210], [2986, 251], [3039, 202]], "atoms_Å": "Ti 0.000 0.000 0.000; C 1.321 2.999 0.859; C 0.504 2.293 -0.168; C -0.908 2.140 -0.135; C -1.830 2.718 0.886; C -1.294 1.447 -1.314; C -2.693 1.118 -1.709; C -0.124 1.139 -2.049; C -0.075 0.429 -3.360; C 0.989 1.668 -1.341; C 2.416 1.595 -1.769; H 1.320 4.080 0.686; H 2.359 2.668 0.843; H 0.938 2.831 1.866; H -2.137 3.732 0.610; H -2.737 2.122 0.993; H -1.357 2.779 1.867; H -2.732 0.256 -2.374; H -3.315 0.892 -0.841; H -3.159 1.958 -2.233; H 0.879 -0.078 -3.508; H -0.205 1.128 -4.193; H -0.862 -0.322 -3.441; H 2.697 2.474 -2.357; H 3.091 1.547 -0.914; H 2.606 0.716 -2.387; C 2.537 -0.208 1.862; O 1.366 -0.336 1.141; H 2.436 0.543 2.655; H 2.807 -1.160 2.334; H 3.374 0.095 1.219; C -2.160 -2.215 -0.648; O -1.151 -1.382 -0.206; H -3.148 -1.813 -0.393; H -2.122 -2.345 -1.737; H -2.072 -3.206 -0.189"}}, {"species": "OMe", "name": "methoxyl radical", "formula": "CH3O", "smiles": "C[O]", "spin": "doublet", "⟨S²⟩_in_ωB97M-V": 0.754}], "run_times": ["search over shapes, conformers and spins, with the learned potential OrbMol-v2, 3 runs (5 to 41 atoms): 16 to 385 s each on 4 vCPUs (AMD EPYC).", "PBE0-D3(BJ) relaxations and vibrations, in the DFT code, 2 runs (36 to 41 atoms): 743 to 779 s each on 16 vCPUs (AMD EPYC).", "single points in four functionals, with PBE0's charges and bond orders, in the DFT code, 2 runs (36 to 41 atoms): 327 to 543 s each on 16 vCPUs (AMD EPYC).", "PBE0-D3(BJ) relaxations and vibrations, in the DFT code (5 atoms): 26 s on 4 vCPUs (AMD EPYC).", "single points in four functionals, with PBE0's charges and bond orders, in the DFT code (5 atoms): 17 s on 4 vCPUs (AMD EPYC).", "PBE0-D3(BJ) single points of the two unrelaxed fragments, in the DFT code (36 atoms): 33 s on 16 vCPUs (AMD EPYC)."]}